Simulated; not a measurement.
{"formula": "In3GaAs4", "space_group": "P-43m", "property": "point defect", "of": {"defect": "Mg on Ga's site"}, "method": {"name": "DD-RSH-CAM supercell at one k-point, with the atoms held where r²SCAN+rVV10 left them after a search in PBEsol, and corrected for its size", "program": "VASP 6.6.1, with our DFT code for the band gap and the permittivities, and pydefect 0.10.1 for the correction", "known_error": "Four deep acceptors' levels were 0.4 to 1.2 eV deeper than measured."}, "notes": ["Those differ slightly, which adds to the error of any difference between the runs, and can by itself fail a check.", "Charges from +1 to −1 were calculated, in a supercell of 48 atoms whose images lie 10.3 Å apart. There, at one mean-value k-point, away from Γ, VASP relaxed six defect structures with PBEsol, and then, with r²SCAN+rVV10, the best at each charge that the defect held. A relaxation stops, often at its first step in the second functional, once it is predicted to gain under 4 meV more in the first or 8 meV in the second, and that gain is counted. One that runs out of steps may have up to 50 meV left. The size correction (after Kumagai and Oba) uses a static permittivity of 14.5, from our DFT code's perturbation theory with r²SCAN. That functional gives this crystal a direct gap of only 0.28 eV, so the permittivity is a rough one, from a coarse k-mesh that avoids the points of high symmetry.", "Only the nearest neighbours are listed, so longer bonds may be left out.", "A shallow level's depth isn't the hybrid's own, since the model takes its mass and permittivity from the study in r²SCAN."], "caution": "Some of these results are doubtful; see the notes after them.", "structure": {"cell": {"a": 5.973}, "sites": [["In", "3c", 0, 0.5, 0.5], ["Ga", "1a", 0, 0, 0], ["As", "4e", 0.2395, 0.2395, 0.2395]], "relaxed_in": "r²SCAN+rVV10", "starting_structure": "an ordered model of a disordered alloy, made by putting other elements into a structure from the Materials Project or the Crystallography Open Database and relaxing it with the learned potential PET-OMat"}, "values": {"host_band_gap_eV": 0.66, "stable_charges": [0, -1], "transition_levels": [{"charges": "0/-1", "above_valence_band_eV": 0.03, "below_conduction_band_eV": 0.64, "kind": "shallow acceptor"}]}, "ground_state": {"method": "r²SCAN+rVV10", "program": "our DFT code", "energy_above_hull_meV_per_atom": 15, "magnetic_order": "none"}, "notes_on_the_results": {"notes": ["VASP then ran DD-RSH-CAM on two of the defect's structures and on the perfect cell, with the atoms held. Those are the states that were stable in r²SCAN or might become so, and the hybrid hasn't tested any other charge. The valence-band top is the perfect cell's highest level, moved by r²SCAN's step from its k-point to the true top, and the gap of 0.7 eV is DD-RSH-CAM's by our DFT code. DD-RSH-CAM's share of exact exchange falls from 100% at short range to 8% at long range, which is the inverse of the crystal's electronic permittivity, and is half way between at 0.4 Å.", "As the Fermi level rises through the gap, the defect's charge goes from 0 to −1. (0/−1) is shallow: no deeper state of its hole was found, and a hydrogen-like model with a calculated band mass of 0.42 free-electron masses binds it by roughly 0.027 eV. No positive state was found to be stable in the gap.", "Counting from the valence-band top, the study from r²SCAN+rVV10's energies, in HSE06's gap of 0.6 eV, has (0/−1) shallow, about 0.027 eV from the valence-band top by a hydrogen-like model.", "At a charge of −1, it has 4 As at 2.58 Å, where Ga had 4 As at 2.48 Å.", "In DD-RSH-CAM some of the charge is in a band at a charge of 0, so that state is left out.", "These further numbers aren't settled. A state at a charge of 0 isn't counted, since some of the charge is in a band. If it is counted, then by DD-RSH-CAM's own states, at 0 and −1, (0/−1) lies 0.25 eV inside the valence band. The energy of so spread a hole depends on the cell. At its one k-point, the perfect crystal's highest filled level lies 0.57 eV below the valence-band top, and the hole gains up to 0.13 eV by exchange with itself.", "The remaining notes are on the crystal's structure and ground state.", "In r²SCAN+rVV10, a gap as narrow as this crystal's is often half the real one, or less."]}, "run_times": {"this_property": ["Our DFT code, r²SCAN DFPT permittivity and Born charges with their ground state (8 atoms, 256 k-points, 256-point k-mesh for the density and further k-points of its own for the field's response): 31 s on 16 vCPUs (AMD EPYC).", "Our DFT code, RPA@r²SCAN dielectric matrix at one q-point with its ground state (8 atoms, 4 k-points, 889 empty bands, 150 eV screening cutoff): 10 s on 16 vCPUs (AMD EPYC).", "Our DFT code, DD-RSH-CAM single point (8 atoms, 5×5×5 k-mesh): 32 s on 16 vCPUs (AMD EPYC).", "Our DFT code, DD-RSH-CAM's screened stand-in single point with band energies, 2 runs (8 atoms, 5×5×5 k-mesh): 38 s (bands at 1 k-point) and 62 s (bands at 3 k-points) on 16 vCPUs (AMD EPYC).", "Our DFT code, r²SCAN single point, 2 runs (8 atoms): 9 s (54 k-points) and 15 s (256 k-points) on 4 vCPUs (Intel Xeon).", "Our DFT code, r²SCAN single point with band energies, 4 runs (8 atoms): from 9 s (5×5×5 k-mesh, bands at 4 k-points) to 16 s (108 k-points, bands at 51 k-points) on 4 vCPUs, summing to 47 s.", "Our DFT code, HSE06 single point with band energies, 2 runs (8 atoms, 5×5×5 k-mesh): 37 s (bands at 1 k-point) and 44 s (bands at 3 k-points) on 16 vCPUs (AMD EPYC).", "Our DFT code, r²SCAN DFPT permittivity and Born charges with their ground state (8 atoms, 54 k-points): 3.3 min on 4 vCPUs (Intel Xeon).", "Our DFT code, r²SCAN DFPT Γ-point phonons with their ground state (8 atoms, 54 k-points): 17 min on 4 vCPUs (Intel Xeon).", "pydefect, finite-size charge corrections, 6 runs: 2 to 3 s each on 4 vCPUs (Intel Xeon), summing to 13 s.", "Its runs, timed or not, include those on the perfect crystal, and the semilocal search for the defect's structures."]}}